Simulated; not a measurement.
{"formula": "PtS2", "space_group": "P-3m1", "property": "core-level shift in X-ray photoemission", "of": {"line": "S 2p", "reference": "2H-TaS₂, in space group 194"}, "method": {"name": "r²SCAN without spin–orbit coupling, with a core electron taken out of one atom in a supercell of 54 atoms, and the valence electrons relaxed (ΔSCF). Our own script subtracts the reference crystal's result", "program": "VASP 6.6.1, with our DFT code and pydefect 0.10.1 for a charged supercell's images", "known_error": "In our tests on 31 lines of mostly covalent crystals with a gap and no oxygen or halogen, it missed the measured shifts by 0.3 eV on average, usually too high, and by about 0.9 in diamond, AlN and ZnS, while in ionic oxides most shifts were about 1 eV too high."}, "notes": ["The hole leaves the supercell charged. The screening part includes a correction of +0.14 eV for its periodic images, with the electrons' permittivity of 9.9 to 17.4 that our DFT code gives in r²SCAN.", "Counted from the valence band's top, as the known error's measurements of such crystals are too, a shift tells as much of that top as of the atom's charge. Counted from the Fermi level, as most spectra are, the line would lie higher by up to that top's real distance from the conduction band. The top is r²SCAN's, whose error differs between kinds of state, so a small shift between two crystals with unlike tops may be the functional's.", "A positive shift is a higher binding energy than the reference's. The initial-state part is from the level's depth in the ground state, and the screening part is positive where the hole is screened less well than in the reference. Satellites, vibrations and surfaces are left out.", "The level's depth is from the crystal's own cell, and the screening part from two runs of the supercell with the same settings, with the hole and without. There the hole's atom is a species of its own, and the others may have softer PAW files.", "The reference was calculated at its measured structure."], "caution": "The crystal's structure or ground state is in some doubt; see the notes after the results.", "structure": {"cell": {"a": 3.552, "c": 5.127}, "sites": [["Pt", "1a", 0, 0, 0], ["S", "2d", "1/3", "2/3", 0.2391]], "relaxed_in": "r²SCAN+rVV10", "starting_structure": "a measured one from the Crystallography Open Database"}, "values": {"binding_energy_from_the_valence_band_top_eV": 161.68, "binding_energy_shift_eV": 0.87, "initial_state_part_eV": 1.0, "screening_part_eV": -0.13, "counted_from": "the valence band's top", "reference_counted_from": "the Fermi level"}, "ground_state": {"method": "r²SCAN+rVV10", "program": "our DFT code", "energy_above_hull_meV_per_atom": 0, "magnetic_order": "none"}, "notes_on_the_results": {"notes": ["The remaining notes are on the crystal's structure and ground state.", "At its size, the gap in r²SCAN+rVV10 is typically 20 to 40% too narrow, by our tests, and can be under half the real one."]}, "run_times": {"this_property": ["Our DFT code, r²SCAN DFPT permittivity and Born charges with their ground state (3 atoms, 700 k-points, 700-point k-mesh for the density and further k-points of its own for the field's response): 20 s on 4 vCPUs (AMD EPYC).", "pydefect, image-charge correction: 1 s on 4 vCPUs (Intel Xeon).", "Its runs, timed or not, include those on its reference."]}}